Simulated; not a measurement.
{"formula": "Ba2Cr2OSe2F2", "space_group": "I4/mmm", "property": "Bader charges", "method": {"name": "r²SCAN, with Bader's analysis of the density", "program": "our DFT code", "known_error": "In our tests on over 100 crystals, our DFT code's and VASP's mean charges of an element differed by 0.01 e in the median, and by about 0.3 e at most, in perchlorates, where our DFT code's match a calculation with all the electrons."}, "notes": ["A Bader charge is not an oxidation state: in a salt it's usually smaller, and in an alloy it also counts how the atoms share the space.", "Our own script averages the atoms' charges, and gives any maximum of the density on a bond between two like atoms of a non-metal or metalloid to those atoms.", "Electrons between the atoms, as in an electride, count as an atom's unless the density has a maximum there.", "The remaining notes are on the crystal's structure and ground state.", "Without a U, r²SCAN can turn an insulating oxide or halide with moments into a metal.", "r²SCAN can give a metal moments that are too large, or that the real one lacks, and can choose the wrong order.", "r²SCAN puts the magnetic metals Cr, Fe and Co too low in energy beside many of their compounds, so this crystal's energy above the hull may be too high."], "structure": {"cell": {"a": 4.17, "c": 20.024}, "sites": [["Ba", "4e", 0, 0, 0.1705], ["Cr", "4c", 0, 0.5, 0], ["O", "2a", 0, 0, 0], ["Se", "4e", 0, 0, 0.4099], ["F", "4d", 0, 0.5, 0.25]], "relaxed_in": "r²SCAN", "starting_structure": "a calculated one from the Open Quantum Materials Database"}, "values": {"mean_charges_e": {"Ba": 1.58, "Cr": 1.25, "O": -1.38, "Se": -1.29, "F": -0.85}, "mean_basin_volumes_Å3": {"Ba": 23.9, "Cr": 11.3, "O": 13.2, "Se": 30.8, "F": 14.5}}, "ground_state": {"method": "r²SCAN", "program": "our DFT code", "energy_above_hull_meV_per_atom": 52, "magnetic_order": "antiferromagnetic"}, "run_times": {"this_property": ["Our DFT code, r²SCAN single point with Bader charges (9 atoms, 576 k-points, spin-polarised): 28 s on 16 vCPUs (AMD EPYC)."]}}